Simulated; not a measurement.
{"formula": "Y12Ni5Ga", "space_group": "Immm", "property": "plasma frequency and Fermi velocity", "method": {"name": "r²SCAN", "program": "The DFT code and BoltzTraP2 26.3.1", "known_error": "In our tests on 28 metals, its plasma frequencies missed the measured ones by 13% in the median and were mostly too high, most of all in the magnets Fe and FeSn, at 1.7 and 2.6 times the measured."}, "notes": ["BoltzTraP2 interpolated the bands from 1530 irreducible k-points. The sums over the Fermi surface are at 300 K, without spin–orbit coupling. The plasma frequency is Drude's, unscreened. All electrons are taken to have one mean free path λ, which isn't calculated. Correlations that make electrons heavier are left out."], "values": {"plasma_frequency_eV": 1.73, "rms_fermi_velocity_1e5_m_per_s": 1.75, "resistivity_times_mean_free_path_1e-16_ohm_m2": 31.3, "lowest_plasma_frequency_eV": 1.67, "highest_plasma_frequency_eV": 1.81, "resistivity_times_mean_free_path_along_best_axis_1e-16_ohm_m2": 28.7, "resistivity_times_mean_free_path_along_worst_axis_1e-16_ohm_m2": 33.8}, "structure": {"cell": {"a": 9.332, "b": 9.605, "c": 9.8}, "sites": [["Y", "8l", 0, 0.1901, 0.215], ["Y", "8m", 0.3033, 0, 0.326], ["Y", "8n", 0.2945, 0.1815, 0], ["Ni", "2a", 0, 0, 0], ["Ni", "4g", 0, 0.363, 0], ["Ni", "4j", 0.5, 0, 0.1238], ["Ga", "2c", 0.5, 0.5, 0]], "relaxed_in": "r²SCAN", "starting_structure": "a calculated one from the Alexandria database"}, "ground_state": {"method": "r²SCAN", "program": "dft", "energy_above_hull_meV_per_atom": 6, "magnetic_order": "none"}, "notes_on_the_results": {"notes": ["The plasma frequency is 1.81 eV along c, 1.70 along a and 1.67 along b, with a root mean square of 1.73. On their own k-mesh, these sums have 0.91 states per eV and atom at the Fermi level.", "The resistivity times λ is 28.7 × 10⁻¹⁶ Ω m² along c, 31.8 along b and 33.8 along a, with a harmonic mean of 31.3."]}, "run_times": {"this_property": ["r²SCAN single point with band energies, 10 runs (18 atoms, 96 k-points): from 14 s (bands at 38 k-points) to 90 s (bands at 765 k-points) on 16 vCPUs (AMD EPYC), summing to 8.6 min.", "BoltzTraP2, band interpolation and Boltzmann transport, 5 runs (18 atoms, 10 bands): from 2 s (38 irreducible k-points) to 16 s (1,530 irreducible k-points) on 4 vCPUs (AMD EPYC), summing to 30 s.", "Together these used 2.3 vCPU-hours."]}}